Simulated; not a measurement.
{"formula": "Ba2CuOsO6", "space_group": "I4/mmm", "property": "electric field gradients and quadrupole couplings", "method": {"name": "r²SCAN+U (U = 3 eV on Cu)", "program": "dft", "known_error": "These runs use the DFT code's usual PAW data, as the ground state did."}, "notes": ["The gradients are for atoms at rest. Vzz is the tensor's principal value of largest size. A coupling is the size of eQVzz/h, for the isotope's tabulated quadrupole moment Q (Stone, IAEA, INDC(NDS)-0833, 2021). A site's number counts its element's sites in the structure's order.", "Spin–orbit coupling is left out, which can move the gradients at and beside Os. In our tests it moved some heavy elements' by next to nothing, and Bi's in Bi₂Se₃ by over half.", "We haven't compared a gradient at Os with measurement, so the known error doesn't cover it.", "The gradients are those of the magnetic state, whose order, uneven filling of the orbitals or slight distortion can give a site a gradient or an asymmetry that the structure's symmetry forbids. Where it makes a site's atoms differ, the largest is given. An NQR line leaves out the hyperfine field of that order, which would split it.", "The gradient at Os depends on how its open d shell is filled, which spin–orbit coupling, left out here, can change. In our tests on four salts of Fe with nearly degenerate d orbitals, the splittings were mostly 1.6 to 3 times too large.", "The remaining notes are on the crystal's structure and ground state.", "The magnetic orders were compared without spin–orbit coupling, which is strong on Os, and can change which is lowest.", "r²SCAN+U can choose the wrong magnetic order, or give one to a crystal that really has none."], "caution": "Some of these results are doubtful; see the notes after them.", "structure": {"cell": {"a": 5.57, "c": 8.584}, "sites": [["Ba", "4d", 0, 0.5, 0.25], ["Cu", "2a", 0, 0, 0], ["Os", "2b", 0, 0, 0.5], ["O", "4e", 0, 0, 0.2782], ["O", "8h", 0.2543, 0.2543, 0]], "relaxed_in": "r²SCAN+U (U = 3 eV on Cu)", "starting_structure": "a calculated one from the Materials Project"}, "values": {"sites": {"Ba": {"Vzz_1e21_V_per_m2": -1.41, "asymmetry": 0.0, "isotope": "137Ba", "quadrupole_coupling_size_MHz": 8.04, "highest_NQR_line_MHz": 4.02}, "Cu": {"Vzz_1e21_V_per_m2": -19.7, "asymmetry": 0.0, "isotope": "63Cu", "quadrupole_coupling_size_MHz": 105, "highest_NQR_line_MHz": 52.4}, "Os": {"Vzz_1e21_V_per_m2": -10.8, "asymmetry": 0.0, "Vzz_axis": "along c (towards a neighbouring O)", "isotope": "189Os", "quadrupole_coupling_size_MHz": 225, "highest_NQR_line_MHz": 112}, "O1": {"Vzz_1e21_V_per_m2": 4.43, "asymmetry": 0.0, "isotope": "17O", "quadrupole_coupling_size_MHz": 2.74, "highest_NQR_line_MHz": 0.823}, "O2": {"Vzz_1e21_V_per_m2": 8.81, "asymmetry": 0.21, "isotope": "17O", "quadrupole_coupling_size_MHz": 5.45, "highest_NQR_line_MHz": 1.62}}}, "ground_state": {"method": "r²SCAN+U", "program": "dft", "energy_above_hull_meV_per_atom": 10, "magnetic_order": "ferromagnetic", "kind_of_order_is_decided_in_this_method": false}, "notes_on_the_results": {"notes": ["By Löwdin's projections in the DFT code, Os's d orbitals hold 5.63 electrons, and dxy + dx²−y² − (dxz + dyz)/2 − dz² is +0.07, with z along the axis of Vzz. These counts move charge from anions to cations, so they compare only between sites with like neighbours, and to about 0.03 electron. A positive imbalance makes Vzz more positive, but uneven p orbitals, which aren't counted, often outweigh it.", "At Ba, Cu, O1 and O2, a coarser mesh of k-points may change the gradient by up to a quarter, or by 0.04 × 10²¹ V/m² where it is small.", "The remaining notes are on the crystal's structure and ground state.", "The crystal's relaxation began in space group I4/m with 10 atoms in the primitive cell, and ended within 0.03 Å of the higher symmetry of space group I4/mmm.", "The magnetic order is undecided, since the lowest states are too close to rank with confidence.", "The electrons with a U may settle in several states, and this is the lowest that a search found in this cell.", "The crystal comes out as a metal with its U, which suits insulators: a U favours moments, and an order of charges or orbitals that would open a gap can be missed."]}, "run_times": {"this_property": ["r²SCAN+U single point with electric field gradients (10 atoms, 15×15×15 k-mesh, spin-polarised): 51 s on 16 vCPUs (Intel Xeon).", "r²SCAN+U single point with electric field gradients on a coarser k-mesh as a check (10 atoms, 1,600 k-points, spin-polarised): 2.5 min on 4 vCPUs (Intel Xeon).", "r²SCAN+U single point (10 atoms, 9×9×9 k-mesh, spin-polarised): 19 s on 16 vCPUs (AMD EPYC).", "Together these used 29 vCPU-minutes."]}}